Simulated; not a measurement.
{"formula": "V3Fe", "space_group": "Pm-3n", "property": "orbital make-up of the electronic states", "method": {"name": "r²SCAN, with Löwdin's projections of the states", "program": "our DFT code", "known_error": "In our tests on 61 crystals, our DFT code and VASP agreed within 0.05 eV on a centre and 1 point on a share nine times in ten, but another choice of orbitals often changes a share by 10 to 60% of itself, and typically moves a centre by 0.1 eV, or by 0.3 for an early metal's d and 0.7 for a metal's p."}, "notes": ["Our DFT code projects the states on free atoms' orbitals, made orthogonal by Löwdin's method, and our own script averages over energy, so counts and shares are approximate.", "A shell's centre is the mean energy of the middle 80% of its filled states, over all its element's atoms, and its marks are the means around their 10% and 90% points. Its count includes its share of the bonds, so a formally empty shell has one too.", "Energies are from the Fermi level, and states are counted down to −12 eV, or −17 for V 3d. A shell may have gaps between its marks, so its centre is a mean and needn't be a level. Weight in a distant band can pull a mark far out, and the centre too.", "Densities of states are of both spins, and are converged to about 5%, except beside narrow peaks and in dips. Those at the Fermi level are averaged over about 0.1 eV, so beside a steep edge they take in its tail.", "The rest of the states lies in shells that aren't named, such as most elements' outer s, or in no orbital, as between the atoms. Most metals' empty p shells aren't projected on, so their neighbours' counts and shares take in part of that weight.", "The remaining notes are on the crystal's structure and ground state.", "A real form can lie above another if it is made at high pressure or temperature. DFT can also misrank two forms, as r²SCAN puts rutile above anatase, and hcp Co above bcc.", "r²SCAN puts the magnetic metals Cr, Fe and Co too low in energy beside many of their compounds, so one that has been made can seem unstable, most of all where that element is among its competing phases.", "r²SCAN can give a metal moments that are too large, or that the real one lacks, and can choose the wrong order."], "values": {"filled_shells": {"V 3d": {"electrons_per_atom": 4.0, "centre_eV": -1.7, "lower_mark_eV": -3.5, "upper_mark_eV": -0.5}, "Fe 3d": {"electrons_per_atom": 6.8, "centre_eV": -2.21, "lower_mark_eV": -3.6, "upper_mark_eV": -0.7}}, "states_at_the_fermi_level_per_eV_per_atom": 0.89, "mean_states_per_eV_per_atom_in_ranges_from_the_fermi_level": {"−1.5 to 0 eV": 1.53, "−0.3 to 0 eV": 0.85, "0 to 0.3 eV": 0.69, "0 to 1.5 eV": 1.01}, "shares_at_the_fermi_level_percent": {"V 3d": 68, "Fe 3d": 21, "the rest": 11}, "states_at_the_fermi_level_per_eV_per_atom_of_its_element": {"V 3d": 0.8, "Fe 3d": 0.75}}, "structure": {"cell": {"a": 4.64}, "sites": [["V", "6c", 0.25, 0, 0.5], ["Fe", "2a", 0, 0, 0]], "relaxed_in": "r²SCAN", "starting_structure": "a calculated one from the Materials Project"}, "ground_state": {"method": "r²SCAN", "program": "our DFT code", "energy_above_hull_meV_per_atom": 13, "magnetic_order": "antiferromagnetic"}, "notes_on_the_results": {"notes": ["Within 1.5 eV of the Fermi level the density of states, per eV and atom and averaged over about 0.1 eV, is highest (2.14) at −1.35 eV. It stays above half of that from −1.78 to −0.43 eV. Within 1.5 eV of the Fermi level it is lowest (0.62) at +0.20 eV.", "The remaining notes are on the crystal's structure and ground state.", "The crystal lies 13 meV per atom above another structure of this formula, one built by analogy with a form of Mn₃Fe, in space group P4/mmm."]}, "run_times": {"this_property": ["Our DFT code, r²SCAN single point with density of states (16 atoms, 7×7×7 k-mesh, 12×12×12 k-mesh for the density of states, spin-polarised): 36 s on 16 vCPUs (AMD EPYC)."]}}